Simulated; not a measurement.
{"formula": "Ca2Al2SiO7", "space_group": "P2_1", "property": "lattice thermal conductivity", "of": {"temperature_K": 600}, "method": {"name": "the phonons' Boltzmann equation with three-phonon, four-phonon and isotope scattering, and wave-like tunnelling between branches, on forces from r²SCAN", "program": "The DFT code, phono3py 4.13 and FourPhonon 1.3, with our own scripts for the force constants", "known_error": "In our tests near 300 K, some in PBEsol, crystals that were too anharmonic for this method or had imaginary modes came out at 0.3 to 4 times the measured value."}, "notes": ["The crystal is taken as perfectly ordered, and any mixing of its elements on one kind of site, as in a solid solution, would usually lower the conductivity, and greatly if their masses differ widely.", "An element's sites are numbered in the order in which the structure lists them.", "Wavevectors q are in the reciprocal axes of the conventional cell.", "The remaining notes are on the crystal's structure and ground state.", "The gap in r²SCAN is typically 20 to 30% too narrow, by our tests."], "caution": "Some of these results are doubtful; see the notes after them.", "structure": {"cell": {"a": 5.044, "b": 7.674, "c": 7.698, "beta": 90.76}, "sites": [["Ca", "2a", 0.0042, 0, 0.3974], ["Ca", "2a", 0.0213, 0.32, 0.0721], ["Al", "2a", 0.4626, 0.5251, 0.8938], ["Al", "2a", 0.4982, 0.6662, 0.256], ["Si", "2a", 0.4472, 0.8114, 0.6068], ["O", "2a", 0.1978, 0.0247, 0.1119], ["O", "2a", 0.236, 0.3097, 0.3968], ["O", "2a", 0.2996, 0.7491, 0.425], ["O", "2a", 0.3023, 0.3338, 0.8216], ["O", "2a", 0.3077, 0.5741, 0.0902], ["O", "2a", 0.3105, 0.0008, 0.6441], ["O", "2a", 0.3204, 0.6832, 0.7535]], "relaxed_in": "r²SCAN", "starting_structure": "a calculated one from the Alexandria database"}, "values": {"conductivity_W_per_m_K": null}, "ground_state": {"method": "r²SCAN", "program": "dft", "energy_above_hull_meV_per_atom": 0, "magnetic_order": "none"}, "notes_on_the_results": {"notes": ["The conductivity isn't settled, since at 600 K the calculated widths of its phonons are on average 8.6% of their frequencies, and we trust this perturbation theory only up to 8%. The fitted force constants give no imaginary phonon.", "The solution itself came to 1.61 W/(m K), as a mean over directions. That and the figures below may be far off, and count as no values. In our tests, crystals that were too anharmonic mostly came out at 0.4 to 0.9 times their measured conductivities, but CuI at 4 times. The force constants were fitted to the forces in 142 randomly displaced supercells, with Born charges found by perturbation theory with r²SCAN.", "By direction, the solution came to 1.17 W/(m K) along a, 1.91 along b and 1.76 along c.", "The heat capacity is 2.96 MJ/(m³ K). In displacements as large as classical thermal motion's, the cubic forces are 20% of the harmonic ones. The strongest bonds set that figure, which says little of a loosely held atom. Over all the modes, most of which carry little heat, the phonons' widths are on average 8.6% of their frequencies. Four-phonon collisions make 25% of the scattering of those that carry the heat.", "Half of the heat is carried by phonons below 96 cm⁻¹, and nine tenths below 600, in a spectrum that reaches 1058 and whose widest gap runs from 727 to 799. Half is carried by free paths of over 1.3 nm, in modes that hold 1.2% of the heat capacity. Half is carried by phonons that are faster than 3.0 km/s, and half by those that live longer than 0.48 ps. These medians follow whichever modes still carry the heat, so more scattering can raise them.", "By frequency, in steps of 100 cm⁻¹ from zero, the shares of the heat are 53, 14, 7, 9, 5, 1, 3, 1 and 3%, with 4% above 900. By branch, counted from the lowest at each wavevector, the first 6 carry 6, 30, 12, 3, 5 and 2%, and the other 66 together 41%.", "These are the 8 modes with the largest shares of the heat on this mesh of 225 wavevectors, each with its number of equivalent wavevectors, its frequency, speed and lifetime, and their joint share: branch 2 at q = (0, 1/5, 0), ×2, 43 cm⁻¹, 4.7 km/s, 8.9 ps, 8.0%; branch 2 at q = (1/9, 1/5, 0), ×4, 52 cm⁻¹, 4.3 km/s, 4.5 ps, 5.3%; branch 2 at q = (0, 0, 1/5), ×2, 43 cm⁻¹, 4.7 km/s, 5.2 ps, 4.5%; branch 3 at q = (1/9, 0, 0), ×2, 55 cm⁻¹, 7.3 km/s, 2.6 ps, 4.3%; branch 2 at q = (1/9, 0, 1/5), ×2, 52 cm⁻¹, 4.4 km/s, 5.4 ps, 3.2%; branch 2 at q = (1/9, 1/5, −1/5), ×4, 60 cm⁻¹, 4.0 km/s, 2.4 ps, 2.2%; branch 5 at q = (0, 1/5, 1/5), ×4, 98 cm⁻¹, 5.7 km/s, 0.90 ps, 1.9%; branch 2 at q = (1/9, 0, 0), ×2, 28 cm⁻¹, 3.8 km/s, 4.0 ps, 1.7%. The modes nearest Γ also stand for the longer waves that the mesh misses, so their shares, and those of the lowest frequencies, depend on the mesh. The four-phonon rates are sampled at random, so the lifetime and share of a mode that is scattered mostly that way can be far off.", "It would be 18% higher without four-phonon scattering, the same with one isotope of each element, and the same by relaxation times, which treat every collision as resisting the flow. Tunnelling between modes gives 62% of it, or 1.00 W/(m K), which is left out of the shares of the heat above. Our own correction for the longest sound waves, which phono3py's mesh samples poorly, gives 6% of the conductivity. In grains of 100 nm, whose walls scatter every phonon, it is 1.56 W/(m K), or 97% as much. That includes 1.00 W/(m K) of tunnelling, which was calculated again with the walls' scattering added to the modes' widths. Of the heat in those grains, tunnelling aside, half is carried below 104 cm⁻¹ and nine tenths below 658, and the lowest three branches carry 44%. With tunnelling, the conductivity within such a grain is 1.13 W/(m K) along a, 1.83 along b and 1.72 along c. Tunnelling isn't calculated again for the mean values without four-phonon scattering and with one isotope of each element, but is held at 1.00 W/(m K).", "By the fitted force constants, the lowest optical mode at Γ is 83 cm⁻¹, with 50% of its kinetic energy on O (21% on O6) and 47% on Ca (33% on Ca2 and 15% on Ca1); and the lowest mode of the waves that double the cell, at q = (0, 1/2, 0), is 50 cm⁻¹, with 48% of its kinetic energy on O (11% on O5), 36% on Ca (21% on Ca2 and 15% on Ca1) and 11% on Al. A mode can be low because its atoms are heavy, so these shares needn't show which atom is held most loosely.", "At 600 K its phonons are strongly damped. Heat then also shifts their frequencies, which is left out, and can change the value by a third or more.", "A separate calculation of its harmonic spectrum, by frozen waves, found no imaginary mode at its own wavevectors.", "The remaining notes are on the crystal's structure and ground state.", "Learned potentials relaxed some other structures of this formula and put them higher, and DFT didn't calculate them, so one may still be lower."]}, "run_times": {"this_property": ["Drawing of randomly displaced supercells: 5 s on 4 vCPUs (AMD EPYC).", "r²SCAN single point, 140 runs: from 6 s (72 atoms, 6 k-points) to 23 s (120 atoms, 6 k-points) on 16 vCPUs, summing to 26 min.", "r²SCAN single point, 6 runs (96 atoms, 2 k-points): 14 to 18 s each on 4 vCPUs (AMD EPYC), summing to 91 s.", "r²SCAN DFPT permittivity and Born charges with their ground state (24 atoms, 45 k-points, further k-points of its own for the field's response): 17 s on 16 vCPUs (AMD EPYC).", "phono3py and FourPhonon, phonon Boltzmann transport with three-phonon scattering and randomly sampled four-phonon processes, after a fit of force constants to given forces (24 atoms, 225 three-phonon q-points): 21 min on 16 vCPUs (AMD EPYC).", "Together these used 13 vCPU-hours."]}}